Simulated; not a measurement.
{"formula": "Ag2MgSiTe4", "space_group": "I-42m", "property": "point defect", "of": {"defect": "Li on Mg's site"}, "method": {"name": "r²SCAN+rVV10 supercell at one k-point, searched from several starting structures in PBEsol, corrected for its size, and set against HSE06's band edges", "program": "VASP 6.6.1, with our DFT code for the band edges and the permittivity, and pydefect 0.10.1 for the correction", "known_error": "Twenty-four acceptors' levels were 0.26 eV from measured ones on average, and mostly too deep; formation energies were 0.5 eV off for Schottky and Frenkel pairs, nearly all in halides, and a like calculation of neutral oxygen vacancies was 0.8 eV off."}, "notes": ["Charges from +1 to −1 were calculated, in a supercell of 48 atoms whose images lie 11.7 Å apart. There, at one mean-value k-point, away from Γ, VASP relaxed eight defect structures with PBEsol, and then, with r²SCAN+rVV10, the best at each charge that the defect held. A relaxation stops, often at its first step in the second functional, once it is predicted to gain under 4 meV more in the first or 8 meV in the second, and that gain is counted. One that runs out of steps may have up to 50 meV left. The size correction (after Kumagai and Oba) uses a static permittivity of 9.8 to 9.9 by axis.", "Only the nearest neighbours are listed, so longer bonds may be left out.", "The remaining notes are on the crystal's structure and ground state.", "r²SCAN+rVV10 puts Cu's and Ag's filled d levels too high, so such a compound's gap is typically 0.6 to 1.1 eV too narrow, and can close.", "With spin–orbit coupling a gap in r²SCAN+rVV10 is usually too narrow, so it needn't be nearer the real one than the gap without."], "values": {"host_band_gap_eV": 1.42, "stable_charges": [0, -1], "transition_levels": [{"charges": "0/-1", "above_valence_band_eV": 0.07, "below_conduction_band_eV": 1.35, "kind": "shallow acceptor"}], "formation_energy_with_fermi_level_at_valence_band_top_eV": {"0": 0.54, "-1": 0.62}, "formation_energy_with_fermi_level_in_mid_gap_eV": -0.1, "growth_for_these_energies": {"favours_the_defect": "most", "chemical_potentials_from_elements_at_0_K_eV": {"Li": -1.8, "Mg": -1.97}, "in_equilibrium_with": ["the phases into which the crystal would decompose, in its place", "solid MgTe from the Materials Project", "solid MgTe₂ from the Materials Project", "solid Si₂Te₃ from our own calculations", "solid LiSiTe₂ (structure by analogy)"]}}, "structure": {"cell": {"a": 6.27, "c": 12.535}, "sites": [["Ag", "4d", 0, 0.5, 0.25], ["Mg", "2a", 0, 0, 0], ["Si", "2b", 0, 0, 0.5], ["Te", "8i", 0.2297, 0.2297, 0.3799]], "relaxed_in": "r²SCAN+rVV10", "starting_structure": "a calculated one, made by putting other elements into a structure from the Materials Project or the Crystallography Open Database and relaxing it with the learned potential PET-OMat"}, "ground_state": {"method": "r²SCAN+rVV10", "program": "our DFT code", "energy_above_hull_meV_per_atom": 30, "magnetic_order": "none"}, "notes_on_the_results": {"notes": ["Aligned by the mean electrostatic potential, HSE06's valence-band top lies 0.31 eV below r²SCAN+rVV10's, and its conduction-band bottom 0.14 eV above r²SCAN+rVV10's, whose gap is 0.97 eV with the supercell's settings. These values leave out spin–orbit coupling, which narrows the ground state's gap by 0.18 eV. Unless it is said below, a deep level stays put while those edges move, so its depth changes by that edge's shift.", "The level (0/−1) is shallow: no deeper state of its hole was found by a search that began in PBEsol, and a hydrogen-like model with a calculated band mass of 0.52 free-electron masses binds it by roughly 0.073 eV.", "At a charge of −1, it has 4 Te at 2.79 Å, where Mg had 4 Te at 2.83 Å.", "These energies put the crystal 30 meV per atom above its competing phases of other formulas, which is within the functional's error, so it is taken as level with them, which narrows the chemical potentials' range or fixes them.", "With the Fermi level less than 0.81 eV below the conduction-band bottom its energy is below zero, so it would form until it had pushed the Fermi level back."]}, "run_times": {"this_property": ["Our DFT code, r²SCAN single point, 2 runs (8 atoms): 10 s (36 k-points) and 12 s (147 k-points) on 4 vCPUs (AMD EPYC).", "Our DFT code, r²SCAN single point with band energies, 2 runs (8 atoms, 36 k-points): 12 s (bands at 17 k-points) and 16 s (bands at 39 k-points) on 4 vCPUs (AMD EPYC).", "Our DFT code, HSE06 single point with band energies (8 atoms, 75 k-points, bands at 3 k-points): 78 s on 16 vCPUs (AMD EPYC).", "Our DFT code, r²SCAN single point with band energies (8 atoms, 75 k-points, bands at 4 k-points): 12 s on 4 vCPUs (Intel Xeon Platinum 8488C).", "Our DFT code, r²SCAN DFPT Γ-point phonons, permittivity and Born charges with their ground state (8 atoms, 5×5×5 k-mesh, 7×7×7 k-mesh for the density and further k-points of its own for the field's response): 4.6 min on 4 vCPUs (Intel Xeon 6975P-C).", "pydefect, finite-size charge corrections, 7 runs: 2 to 3 s each on 4 vCPUs (AMD EPYC), summing to 19 s.", "Its runs, timed or not, include those on the perfect crystal, and any on an element, but not those behind its hull of competing phases."]}}